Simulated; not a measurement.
{"material": "AlN with La on 33.3% of the cation sites, as a (0001) film at -1% biaxial strain", "series": ["AlN with 16 X on cation sites, in a cell of 48 formula units, as a film at -1% strain: the element X changes", "AlN with n La on cation sites, in a cell of 48 formula units, as a film at -1% strain: the number n changes", "AlN with 16 La on cation sites, in a cell of 48 formula units, as a film: the strain changes"], "method": "Plane-wave PAW DFT in our DFT code, with static nuclei, in a neutral periodic cell of 48 formula units, Al32La16N48. Structures were searched with the learned potential PET-MAD, which also proposed the steps, and relaxed on r²SCAN+rVV10's forces at the k-point (¼, ¼, ¼). Values in r²SCAN, PBEsol and LDA are each relaxed again in that functional, on its own lattice, and HSE06's are single points on the r²SCAN+rVV10 structures. Energies, gaps and charges are taken on four k-points that include Γ, after a search for lower electronic states, which also tries spin in the main method, and in the others if the gap is narrow. A gap is between the last filled and the first empty level there, a defect's included. The smooth cutoff is centred at 570 eV, or 510 eV in HSE06. The film is a bulk cell with no surfaces, whose plane is held at this strain from the same composition's stress-free wurtzite phase (positive is tensile). Its height is free. The cations are in one fixed quasi-random arrangement. Coordinations are Hoppe's effective ones, with their weighted bond lengths. The dopants' and vacancies' sites aren't searched again in the reversed state, so it can differ in energy.", "known_errors": ["The checks against measurements give mean differences, for r²SCAN+rVV10 unless another method is named. Our marks were set beforehand. A value's is in brackets, and changes between compositions or stresses have to be within 50% of their size, with 80% going the right way.", "The polarisation, against the remanent one of AlScN, AlBN, AlYN, AlGdN, GaScN and ZnMgO films: 7% off on 15 values (mark 10%); the changes are 37% off; 6 of 6 go the right way. This met our marks.", "The steepest slope of a uniform reversal's energy against its polarisation, in stress-free cells, against alloy films' coercive fields: 4.0 times as large on 9 values (mark 50%). This missed our marks. In clamped AlScN it's 6 times. Films switch by nuclei and moving walls.", "That slope's relative changes, against those of coercive fields: the changes are 39% off; 12 of 14 go the right way. This met our marks.", "Barriers have no measured values. Other dopants weren't checked, nor the effects of vacancies.", "VASP's r²SCAN+rVV10 differs by 1% on 6 barriers (of 228 meV per formula unit on average).", "In undoped crystals, on 24 barriers (of 409 meV per formula unit on average), the differences from the RPA are 3% for r²SCAN+rVV10, 4% for r²SCAN, 8% for PBEsol, 4% for LDA and 2% for HSE06.", "The free path is searched twice, the second time harder, and the lower sound one is kept. ", "Our DFT code warns that the Berry phases' mesh is coarse, but 2×2×4 k-points changed 7 polarisations by 0.2% at most.", "Another quasi-random arrangement of the dopants changed 12 uniform barriers by 4% on average, and 19 meV per formula unit at most."], "starting_state": {"r²SCAN+rVV10": {"a_A": 3.344, "c_A": 5.447, "c_over_a": 1.629, "mean_u": 0.3793, "least_and_most_buckling_of_a_column_A": [0.22, 0.93], "volume_per_cation_site_A3": 26.37, "by_element": {"Al": {"coordination": 3.9, "bond_A": 1.924, "bader_charge_e": 2.47}, "La": {"coordination": 4.0, "bond_A": 2.367, "bader_charge_e": 1.79}, "N": {"coordination": 3.0, "bond_A": 1.948, "bader_charge_e": -2.24}}, "mean_stress_in_the_plane_GPa": -2.4}, "gap_eV": {"r²SCAN+rVV10": 2.19, "HSE06": 2.95}}, "uniform_reversal": {"by the layered hexagonal structure": {"motion": "Each buckled layer flattens, and buckles the other way.", "no_band_to_a_reversed_state": "In r²SCAN+rVV10 the reversed state had 1 of its 24 columns turn back. It ended with a mean buckling of 0.6 Å the reversed way, 0 columns flat, and its atoms 0.35 Å rms sideways from their sites."}}, "run_times": ["relaxations in our DFT code, with steps from PET-MAD, with no result as it ran out of memory: 173 s on 8 vCPUs (Intel Xeon).", "one route's r²SCAN+rVV10 relaxations and elastic bands in our DFT code, with starts and steps from PET-MAD (96 atoms): 1,459 s on 16 vCPUs (Intel Xeon).", "r²SCAN+rVV10 single points in our DFT code, with a search for lower electronic states and Bader charges (96 atoms): 337 s on 8 vCPUs (Intel Xeon).", "the phases, bands and saddle relaxed again in r²SCAN, in our DFT code, with steps from PET-MAD (96 atoms): 148 s on 8 vCPUs (AMD EPYC).", "r²SCAN single points in our DFT code, with a search for lower electronic states (96 atoms): 72 s on 8 vCPUs (Intel Xeon).", "the phases, bands and saddle relaxed again in PBEsol, in our DFT code, with steps from PET-MAD (96 atoms): 489 s on 8 vCPUs (Intel Xeon).", "PBEsol single points in our DFT code, with a search for lower electronic states (96 atoms): 32 s on 8 vCPUs (Intel Xeon).", "the phases, bands and saddle relaxed again in LDA, in our DFT code, with steps from PET-MAD (96 atoms): 82 s on 8 vCPUs (AMD EPYC).", "LDA single points in our DFT code, with a search for lower electronic states (96 atoms): 21 s on 8 vCPUs (Intel Xeon).", "HSE06 single points in our DFT code, with a search for lower electronic states (96 atoms): 315 s on 16 vCPUs (Intel Xeon)."]}